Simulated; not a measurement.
{"formula": "Sr2Rh4Sb3As", "space_group": "P-4m2", "property": "Bader charges", "method": {"name": "r²SCAN, with Bader's analysis of the density", "program": "our DFT code", "known_error": "In our tests on over 100 crystals, our DFT code's and VASP's mean charges of an element differed by 0.01 e in the median, and by about 0.3 e at most, in perchlorates, where our DFT code's match a calculation with all the electrons."}, "notes": ["Sites are numbered by element in the order of the structure's list, and are given only where an element's atoms differ by 0.05 e or more.", "A Bader charge is not an oxidation state: in a salt it's usually smaller, and in an alloy it also counts how the atoms share the space.", "Our own script averages the atoms' charges, and gives any maximum of the density on a bond between two like atoms of a non-metal or metalloid to those atoms.", "Electrons between the atoms, as in an electride, count as an atom's unless the density has a maximum there.", "The values leave out spin–orbit coupling."], "caution": "The crystal's structure or ground state is in some doubt; see the notes after the results.", "structure": {"cell": {"a": 4.537, "c": 10.393}, "sites": [["Sr", "2g", 0, 0.5, 0.2577], ["Rh", "1a", 0, 0, 0], ["Rh", "1b", 0.5, 0.5, 0], ["Rh", "2g", 0, 0.5, 0.6147], ["Sb", "1c", 0.5, 0.5, 0.5], ["Sb", "2g", 0, 0.5, 0.8688], ["As", "1d", 0, 0, 0.5]], "relaxed_in": "r²SCAN", "starting_structure": "a calculated one from the Alexandria database"}, "values": {"mean_charges_e": {"Sr": 1.41, "Rh": -0.68, "Sb": 0.07, "As": -0.32}, "charges_of_unlike_sites_e": {"Rh1": -0.61, "Rh2": -0.61, "Rh3": -0.75, "Sb1": 0.19, "Sb2": 0.01}, "mean_basin_volumes_Å3": {"Sr": 18.4, "Rh": 21.5, "Sb": 23.6, "As": 20.4}}, "ground_state": {"method": "r²SCAN", "program": "our DFT code", "energy_above_hull_meV_per_atom": 23, "magnetic_order": "antiferromagnetic", "kind_of_order_is_decided_in_this_method": false}, "notes_on_the_results": {"notes": ["The remaining notes are on the crystal's structure and ground state.", "The magnetic order is undecided, since the lowest states are too close to rank with confidence. DFT often gives a metal weak moments that the real one lacks, so this one's may not be real."]}, "run_times": {"this_property": ["Our DFT code, r²SCAN single point with Bader charges (20 atoms, 256 k-points, spin-polarised): 95 s on 16 vCPUs (AMD EPYC)."]}}